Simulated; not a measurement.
{"formula": "Mg5In6Ga", "space_group": "Immm", "property": "electric field gradients and quadrupole couplings", "method": {"name": "r²SCAN", "program": "dft", "known_error": "In our tests on 74 crystals, 83 quadrupole couplings of various elements lay typically 10% from the measured ones, and within 25% four times in five, though small ones can be far off."}, "notes": ["The gradients are for atoms at rest. Vzz is the tensor's principal value of largest size. A coupling is the size of eQVzz/h, for the isotope's tabulated quadrupole moment Q (Stone, IAEA, INDC(NDS)-0833, 2021). A site's number counts its element's sites in the structure's order.", "Spin–orbit coupling is left out, which can move the gradients at and beside In. In our tests it moved some heavy elements' by next to nothing, and Bi's in Bi₂Se₃ by over half."], "caution": "Some of these results are doubtful; see the notes after them.", "values": {"sites": {"Mg1": {"Vzz_1e21_V_per_m2": 0.04}, "Mg2": {"Vzz_1e21_V_per_m2": null}, "Mg3": {"Vzz_1e21_V_per_m2": -0.12, "asymmetry": 0.43, "isotope": "25Mg", "quadrupole_coupling_size_MHz": 0.576, "highest_NQR_line_MHz": 0.167}, "In1": {"Vzz_1e21_V_per_m2": 3.21, "asymmetry": 0.52, "isotope": "115In", "quadrupole_coupling_size_MHz": 59.9, "highest_NQR_line_MHz": 9.77}, "In2": {"Vzz_1e21_V_per_m2": -4.61, "asymmetry": 0.67, "isotope": "115In", "quadrupole_coupling_size_MHz": 86.1, "highest_NQR_line_MHz": 13.8}, "Ga": {"Vzz_1e21_V_per_m2": 2.63, "asymmetry": 0.31, "Vzz_axis": "along b", "isotope": "69Ga", "quadrupole_coupling_size_MHz": 10.9, "highest_NQR_line_MHz": 5.52}}}, "structure": {"cell": {"a": 4.523, "b": 8.858, "c": 13.512}, "sites": [["Mg", "2a", 0, 0, 0], ["Mg", "4i", 0, 0, 0.347], ["Mg", "4j", 0.5, 0, 0.1729], ["In", "4h", 0, 0.26, 0.5], ["In", "8l", 0, 0.2465, 0.1675], ["Ga", "2d", 0.5, 0, 0.5]], "relaxed_in": "r²SCAN", "starting_structure": "a calculated one from the Alexandria database"}, "ground_state": {"method": "r²SCAN", "program": "dft", "energy_above_hull_meV_per_atom": 27, "magnetic_order": "none"}, "notes_on_the_results": {"notes": ["In 10²¹ V/m², Vzz comes out as +0.01 (asymmetry 0.52) at Mg2. That isn't given as a value, since it changes much with the k-points.", "By Löwdin's projections, Ga's p orbital along the axis of Vzz holds 0.58 electrons, and the two across it 0.77 each on average. These counts move charge from anions to cations, so they compare only between sites with like neighbours, and to about 0.03 electron. In our tests an imbalance of under 0.2 electron followed the gradient poorly.", "At Mg1, Mg3, In1 and In2, a coarser mesh of k-points may change the gradient by up to a quarter, or by 0.04 × 10²¹ V/m² where it is small.", "At Mg1 the asymmetry comes out as 0.44, and 25Mg's coupling and highest NQR line as 0.192 and 0.056 MHz. Only Vzz is given as a value, and it shows only that the gradient is near zero, since in a metal so small a one may be mostly the k-mesh's noise."]}, "run_times": {"this_property": ["r²SCAN single point with electric field gradients, 2 runs (12 atoms): 8 s (324 k-points) and 13 s (675 k-points) on 16 vCPUs (AMD EPYC).", "r²SCAN single point (12 atoms, 324 k-points): 12 s on 16 vCPUs (AMD EPYC).", "Together these used 8.8 vCPU-minutes."]}}